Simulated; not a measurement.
{"formula": "Na2NbF7", "space_group": "C2/c", "property": "refractive index and optical absorption", "method": {"name": "r²SCAN by independent particles, moved to HSE06's gap, without excitons, local fields, phonons or spin–orbit coupling", "program": "dft", "known_error": "In our tests on 54 crystals with direct gaps over 1.2 eV, it missed the refractive index measured below the gap by 3% on average, while Abbe numbers were about a quarter too high, and absorption near the edge was often only half the measured."}, "notes": ["The onsets share the error of HSE06's gap. We have no test on such crystals, and in our tests on other compounds of early transition metals HSE06 was usually wider than the measured gap, mostly an edge of absorption, by 0.4 to 1.0 eV.", "Coordinates of k are in the reciprocal axes of the conventional cell.", "The remaining notes are on the crystal's structure and ground state.", "The gap of a halide in r²SCAN is typically 25 to 35% too narrow, by our tests."], "structure": {"cell": {"a": 12.255, "b": 6.227, "c": 8.457, "beta": 126.19}, "sites": [["Na", "8f", 0.1863, 0.0806, 0.2866], ["Nb", "4e", 0, 0.6207, 0.25], ["F", "4e", 0, 0.9432, 0.25], ["F", "8f", 0.0801, 0.3182, 0.0229], ["F", "8f", 0.1215, 0.3751, 0.3833], ["F", "8f", 0.1633, 0.2974, 0.7721]], "relaxed_in": "r²SCAN", "starting_structure": "a calculated one from the Alexandria database"}, "values": {"refractive_index_at_long_wavelengths": 1.51, "electronic_permittivity": 2.27, "refractive_index_at_589_nm": 1.52, "refractive_index_at_589_nm_by_polarisation": {"at 25° from c": 1.51, "along b": 1.52, "at 61° from a": 1.53}, "birefringence_at_long_wavelengths": 0.024, "birefringence_at_589_nm": 0.025, "abbe_number": 59, "onset_of_direct_absorption_at_1_per_μm_eV": 7.02, "onset_above_band_gap_eV": 0.06, "onset_of_direct_absorption_at_10_per_μm_eV": 7.32, "direct_absorption_at_589_nm_per_μm": 0, "efficiency_of_an_ideal_solar_cell_0.5_μm_thick_by_direct_absorption_percent": 0.0}, "ground_state": {"method": "r²SCAN", "program": "dft", "energy_above_hull_meV_per_atom": 4, "magnetic_order": "none"}, "notes_on_the_results": {"notes": ["Every transition is moved up by 1.51 eV, which makes the least direct gap 6.98 eV, as in HSE06. That is also its band gap, to within 0.02 eV.", "The transition across r²SCAN's least direct gap, at a point near k = (0, 0.53, 0), is forbidden or nearly so: its Kane energy 2|p|²/m is under 0.01 eV. The first transition at that point whose mean Kane energy is 1 eV or more lies 1.43 eV higher.", "Some polarisation reaches 1 per μm at 7.00 eV, and at 7.14 eV all of them do, a spread of 0.14 eV. The first polarisation lies at 49° from a and the last at 23° from a, 72° apart.", "Up to 14 eV, the mean ε₂, smoothed by 0.1 eV, has peaks of 2.9 at 8.4 eV, 1.5 at 9.2 eV, 4.0 at 11.3 eV and 2.4 at 12.5 eV."]}, "run_times": {"this_property": ["HSE06 single point with band energies (20 atoms, 3×3×3 k-mesh, bands at 7 k-points): 19 s on 16 vCPUs (AMD EPYC).", "r²SCAN single point with independent-particle optics (20 atoms, 72 k-points, 36-point k-mesh for the optics, 148 bands, k·p interpolation between the k-points): 60 s on 4 vCPUs (AMD EPYC).", "r²SCAN single point with independent-particle optics (20 atoms, 72 k-points, 1 k-point for the optics, 47 empty bands): 23 s on 4 vCPUs (AMD EPYC).", "Together these used 11 vCPU-minutes."]}}